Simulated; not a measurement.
{"material": "A free film of tetragonal (P4₂/nmc) ZrO2 with (001) faces, 6 layers of cations thick, at its crystal's own lattice, with 2 × (HF taken up) on each face of the cell", "series": ["A free film of tetragonal (P4₂/nmc) ZrO2 with (001) faces, 6 layers of cations thick, at its crystal's own lattice, with both faces ended alike. What changes is the ending.", "A free film of a compound in the phase tetragonal (P4₂/nmc) with (001) faces, 6 layers of cations thick, at its crystal's own lattice, with 2 × (HF taken up) on each face of the cell. What changes is the compound.", "A free film of ZrO2 with faces that come from the fluorite cube's {100}, 6 layers of cations thick, at its crystal's own lattice, with 2 × (HF taken up) on each face of the cell. What changes is the phase and its face.", "A free film of tetragonal (P4₂/nmc) ZrO2 with (001) faces, 6 layers of cations thick, at its crystal's own lattice, with n × (HF taken up) on each face of the cell. What changes is the number n."], "method": "Plane-wave PAW DFT in VASP 6.6.1, with static nuclei and a 600 eV cutoff, on a neutral periodic film of Zr12O24F4H4 with 14 Å of vacuum and a dipole correction. It was cut from the crystal's r²SCAN+rVV10 structure (indexed on a cell of 3.595, 3.595 and 5.204 Å at 90.0°, 90.0° and 90.0°), with a face of 5.084 × 5.084 Å at 90.0°. Energies are on a 2×2 k-mesh that is shifted off Γ. Levels are on a 2×2 one with Γ, which can miss a band's edge, and so are HSE06's energies, as differences from r²SCAN+rVV10's. One-shot HSE06 is HSE06's energy and levels on r²SCAN+rVV10's orbitals, without self-consistency. There is no vibrational energy, substrate or electrode. The learned potential PET-MAD, with an electrostatic term of ours, relaxed 483 arrangements of a face on 1 cut of the crystal, with the inside held, and then 89 whole films. It also relaxed 4 starts made from the forms that like films take at another thickness or strain, in a smaller cell or in a like compound. With steps from PET-MAD, r²SCAN+rVV10 relaxed 4 structures, and this is the lowest that keeps the phase. The others ended +0.02, -1.46 and -1.46 eV from it. One that only DFT keeps may have little or no barrier against leaving its phase. No larger cell was searched, and no other phase unless this film or a like one fell into it. Every atom was free, with no symmetry. The other functionals' values are single points on that structure and on its crystal's. By our own marks, a film keeps its phase if at most a twentieth of its middle layers' bonds break, as few are new, and as vectors they lie within 0.3 Å of the crystal's on average, and keep 40% of the differences between their lengths. A bond that moves by over 1.2 Å counts as broken.", "known_errors": ["We have no measured energy for this sort of ending.", "The crystals' ionisation energies in HSE06, one-shot or self-consistent, against 9 from photoemission on oxides and GaN: 7% off on average (our mark is 10%), and 3 are too large in size; the changes between them are 71% off (mark 50%), and 24 of 27 go the right way. This missed our marks.", "A search with twice the effort, from another seed, found a lower form, by over 0.02 J/m², in 3 of 34 films with an ending or moved ions that keep their phase. The largest gain was 0.09 J/m², or 8% of their mean surface energy.", "The records give the forms so found, but a film with no such start may have missed as much.", "With hydrogen on the faces, the levels depend on which of several nearly tied arrangements is lowest. In 33 of our first 94 watered films with several forms, those within 0.1 eV of each other differed by over 0.5 eV in the vacuum's step, and by up to 1.9 eV, or 30% of an ionisation energy.", "In PBEsol, Quantum ESPRESSO's energies for each area differ from VASP's by 1.1% on average, in 82 of our bare films.", "On average over the 319 of our bare ZrO2 films that had both, one-shot HSE06 differs from self-consistent HSE06 by 0.2% in the energy for each area, +0.05 eV (+0.6%) in the ionisation energy and +0.12 eV (+2.4%) in the gap."], "doubts": ["Some of these results are doubtful; see the notes after them."], "thickness_at_the_crystal's_density_nm": 1.56, "r²SCAN+rVV10_phase": "Of the 48 bonds that its middle has as cut, it has broken 0, and it has made 0 new. As vectors they lie 0.10 Å from the crystal's, and have 79% of the differences between their lengths. The coordination there is 7.1. So it keeps its phase. It is only metastable, as another film that was found lies 1.46 eV a cell (121 meV per cation) lower in r²SCAN+rVV10, at the same lattice. Of the 48 bonds that that one's middle has as cut, it has broken 0, and it has made 0 new. As vectors they lie 0.34 Å from the crystal's, and have -0% of the differences between their lengths. The coordination there is 7.3. So it has left its phase, as it was cut. Of the compound's crystals that we calculated, each turned and strained to fit, the nearest to its middle is tetragonal (P4₂/nmc), with the atoms a root-mean-square 0.04 Å off, and the next is cubic P-43m (the rhombohedral R3m phase before any strain), at 0.15 Å. So it may be the same phase turned or shifted.", "energies": {"about": "The film's energy over that of its crystal and the gases, for the area of its two faces, so it's their mean. The cell takes up 4 HF, as free molecules at 0 K.", "surface_energy_J_per_m2": {"r²SCAN+rVV10": -0.537, "r²SCAN": -0.62, "PBEsol": -0.535, "LDA": -0.839, "one-shot HSE06": -0.455, "HSE06": -0.461}, "the_compound's_usual_phase": "monoclinic (P2₁/c)", "the_film's_energy_over_that_phase's_crystal_and_the_gases_meV_per_cation": {"r²SCAN+rVV10": -83.5, "r²SCAN": -86.8, "PBEsol": -65.0, "LDA": -170.8, "one-shot HSE06": -25.8, "HSE06": -28.7}, "its_own_crystal's_part_of_that_meV_per_cation": {"r²SCAN+rVV10": 60.9, "r²SCAN": 79.8, "PBEsol": 78.7, "LDA": 54.7, "one-shot HSE06": 96.6, "HSE06": 95.3}, "coverage": "7.74 × (HF taken up) per nm²", "energy_of_the_change_from_the_bare_film_eV": {"for": "each (HF taken up)", "r²SCAN+rVV10": -1.763, "r²SCAN": -1.617, "PBEsol": -1.523, "LDA": -2.019, "one-shot HSE06": -1.391, "HSE06": -1.399, "methods_agree_on_the_sign": "yes"}}, "r²SCAN+rVV10_stress": {"about": "The film's stress beyond its crystal's, as the mean of its two faces. It's positive where a face would shrink, and x is along the cell's first axis.", "surface_stress_N_per_m": {"xx": -2.08, "yy": -2.07, "xy": 0.05}}, "levels_eV": {"the_top's_vacuum_over_the_bottom's": {"r²SCAN+rVV10": -0.01, "r²SCAN": -0.01, "PBEsol": -0.01, "LDA": -0.01, "HSE06": -0.01}, "about_the_edges": "Against the vacuum beside each face. The film's own edges are its last filled and first empty levels, wherever in the film they lie. The crystal's edges are those of the bulk, placed by the mean potential at the middle layers' cations, so they leave out surface states and confinement.", "the_film's_own_edges": {"r²SCAN+rVV10": {"top": {"ionisation_energy": 7.67, "electron_affinity": 3.29}, "bottom": {"ionisation_energy": 7.68, "electron_affinity": 3.29}, "gap": 4.39}, "one-shot HSE06": {"top": {"ionisation_energy": 8.47, "electron_affinity": 2.77}, "bottom": {"ionisation_energy": 8.48, "electron_affinity": 2.78}, "gap": 5.7}, "HSE06": {"top": {"ionisation_energy": 8.47, "electron_affinity": 2.92}, "bottom": {"ionisation_energy": 8.48, "electron_affinity": 2.93}, "gap": 5.55}}, "the_crystal's_edges": {"r²SCAN+rVV10": {"top": {"ionisation_energy": 8.06, "electron_affinity": 3.48}, "bottom": {"ionisation_energy": 8.07, "electron_affinity": 3.49}, "gap": 4.58}, "one-shot HSE06": {"top": {"ionisation_energy": 8.78, "electron_affinity": 2.98}, "bottom": {"ionisation_energy": 8.79, "electron_affinity": 2.98}, "gap": 5.8}, "HSE06": {"top": {"ionisation_energy": 8.84, "electron_affinity": 3.13}, "bottom": {"ionisation_energy": 8.85, "electron_affinity": 3.14}, "gap": 5.71}}, "change_in_the_crystal's_ionisation_energy_from_the_bare_film_as_the_faces'_mean": {"r²SCAN+rVV10": -0.06, "one-shot HSE06": -0.05, "HSE06": -0.02, "methods_agree_on_the_sign": "too close to tell"}}, "r²SCAN+rVV10_structure": {"about": "Coordinations are Hoppe's effective ones, with their weighted bond lengths. An anion's charge is Bader's, with its hydrogens'. A face's anions are those down to 1.2 Å under its outer layer of cations.", "space_group_within_0.05_A": "P1", "its_cut_leaves_two_like_faces": true, "the_crystal": {"coordination": 6.7, "bond_A": 2.156, "bader_charge_e": 2.69, "anions": ["8 O on 4 cations at 2.23 Å, -1.34 e"]}, "layers_of_cations_from_the_top": {"coordination": [6.6, 6.9, 7.1, 7.1, 6.9, 6.6], "bond_A": [2.122, 2.161, 2.173, 2.17, 2.162, 2.122], "bader_charge_e": [2.69, 2.69, 2.69, 2.69, 2.69, 2.69]}, "spacings_between_them_A": [2.788, 2.571, 2.58, 2.571, 2.787], "their_changes_from_the_crystal's_percent": [7.1, -1.2, -0.8, -1.2, 7.1], "each_face's_anions_and_any_foreign_ones_inside": {"top": ["1 F on 2 cations at 2.15 Å, -0.79 e", "1 O on 2 cations at 1.98 Å, -1.22 e", "2 OH on 2 cations at 2.14 Å, -0.65 e"], "bottom": ["1 F on 2 cations at 2.15 Å, -0.79 e", "1 O on 2 cations at 1.98 Å, -1.22 e", "2 OH on 2 cations at 2.14 Å, -0.65 e"], "inside": ["2 F on 3 cations at 2.28 Å, -0.82 e"]}, "cell_A": [[5.084, 0.0, 0.0], [0.0, 5.084, 0.0], [0.0, 0.0, 30.5]], "fractional_positions": {"H": "0.6196 0.8973 0.7699; 0.0099 0.4049 0.7555; 0.9060 0.0085 0.2443; 0.3982 0.6181 0.2301", "O": "0.7446 0.7694 0.7592; 0.2451 0.6424 0.7488; 0.8766 0.2796 0.7447; 0.8023 0.7553 0.6751; 0.2960 0.7212 0.6650; 0.6836 0.2819 0.6593; 0.2635 0.2453 0.5915; 0.7344 0.7492 0.5909; 0.2310 0.7397 0.5785; 0.7687 0.2565 0.5767; 0.7553 0.7381 0.5074; 0.2413 0.2533 0.5066; 0.2535 0.7496 0.4932; 0.7427 0.2428 0.4928; 0.7553 0.7679 0.4230; 0.2434 0.2302 0.4214; 0.2467 0.7324 0.4092; 0.7507 0.2646 0.4081; 0.7824 0.6839 0.3405; 0.2226 0.2951 0.3350; 0.2569 0.8012 0.3248; 0.7807 0.8754 0.2551; 0.1434 0.2439 0.2511; 0.2703 0.7433 0.2408", "F": "0.3950 0.1411 0.7403; 0.1780 0.2171 0.6711; 0.7185 0.1785 0.3286; 0.6423 0.3937 0.2593", "Zr": "0.0497 0.9279 0.7203; 0.5530 0.5031 0.7155; 0.4995 0.9896 0.6271; 0.9865 0.5008 0.6260; 0.4949 0.4948 0.5430; 0.0007 0.9964 0.5415; 0.4979 0.9987 0.4579; 0.9938 0.4952 0.4573; 0.0023 0.9865 0.3737; 0.4904 0.4992 0.3729; 0.0037 0.5519 0.2844; 0.4292 0.0486 0.2795"}}, "notes_on_the_results": {"doubts": ["Any faces with which it leaves its phase are passed over, so its faces needn't be those that it has at other thicknesses.", "The bare film that its change counts from is only metastable, 0.03 J/m² over one that has left the phase, in r²SCAN+rVV10.", "No barrier towards the lower film was calculated, so this one may only rest on a shoulder on the way there."]}, "run_times": ["a crystal's r²SCAN+rVV10 relaxation in VASP, with steps from PET-MAD, 10 runs (12 to 24 atoms): 274 to 1,537 s each on 16 vCPUs (AMD EPYC, Intel Xeon).", "a search of the faces with the learned potential PET-MAD, 5 runs (36 to 44 atoms): 118 to 304 s each on 16 vCPUs (AMD EPYC, Intel Xeon).", "a film's r²SCAN+rVV10 relaxation in VASP, with steps from PET-MAD, 6 runs (36 to 44 atoms): 410 to 1,545 s each on 16 vCPUs (AMD EPYC, Intel Xeon).", "relaxations with the learned potential PET-MAD, 6 runs (36 to 44 atoms): 33 to 54 s each on 8 vCPUs (AMD EPYC, Intel Xeon).", "a film's single points in VASP, in r²SCAN+rVV10, r²SCAN, PBEsol and the LDA, with Bader's charges by critic2, 2 runs (36 to 44 atoms): 633 to 641 s each on 16 vCPUs (AMD EPYC).", "a film's one-shot HSE06 single point in VASP, after one in r²SCAN+rVV10, 2 runs (36 to 44 atoms): 538 to 607 s each on 16 vCPUs (AMD EPYC, Intel Xeon).", "a film's HSE06 single point in VASP, after one in r²SCAN+rVV10, 2 runs (36 to 44 atoms): 2,101 to 2,961 s each on 32 vCPUs (AMD EPYC, Intel Xeon).", "a crystal's single points in VASP, in r²SCAN+rVV10, r²SCAN, PBEsol and the LDA, with Bader's charges by critic2 (12 atoms): 151 s on 8 vCPUs (AMD EPYC).", "a crystal's one-shot HSE06 single point in VASP, after one in r²SCAN+rVV10, 3 runs (12 atoms): 97 to 197 s each on 8 vCPUs (AMD EPYC).", "a crystal's HSE06 single point in VASP, after one in r²SCAN+rVV10 (12 atoms): 714 s on 16 vCPUs (AMD EPYC).", "a crystal's single points in VASP, in r²SCAN+rVV10, r²SCAN, PBEsol and the LDA, with Bader's charges by critic2, 2 runs (12 atoms): 155 to 179 s each on 16 vCPUs (AMD EPYC).", "a crystal's HSE06 single point in VASP, after one in r²SCAN+rVV10, 2 runs (12 atoms): 952 to 1,148 s each on 32 vCPUs (AMD EPYC).", "a molecule's r²SCAN+rVV10 relaxation in VASP, and its single points in the other functionals (2 atoms): 496 s on 16 vCPUs (AMD EPYC).", "a crystal's r²SCAN+rVV10 relaxation in VASP, with steps from PET-MAD, 2 runs (12 atoms): 330 to 446 s each on 8 vCPUs (Intel Xeon)."]}